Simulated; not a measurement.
{"film": "amorphous InGaZnO₄ of low density (5.53 g/cm³)", "defect": "one H in an oxygen vacancy", "method": "Plane-wave PAW DFT in VASP 6.6.1, with the potentials In_d, Ga_d_GW, Zn, O and H, at 450 eV, in a periodic amorphous cell of about 72 metal atoms, made self-consistent at the one k-point (¼, ¼, ¼). Each run begins with a rough one in PBEsol, which in a charged cell gives a BRMIX warning, as it starts from neutral atoms. Every run is a single point at a structure that r²SCAN relaxed in our DFT code, in a cell that a learned potential had quenched. A defect's structure is a minimum from a search about one site. It needn't be the lowest there, nor its charge the stable one. The cell has one defect for about 100 O, and a uniform background cancels any charge. Its O are matched to the perfect film's by the least movement, which also names any vacant site, and a distance from the defect is from the nearest of that site and its H. r²SCAN and LAK are meta-GGAs, and HSE06 is a screened hybrid. A hyperfine coupling, as ESR or ENDOR sees it, is between the cell's one unpaired electron and a nucleus, with the atoms at rest, scalar relativity and no spin–orbit coupling. It has an isotropic (Fermi contact) part and a dipolar one, and its principal values include both. The core's polarisation is included for O, and left out for the metals. The nuclear g-factors are 5.586 for ¹H, −0.758 for ¹⁷O, 1.231 for ¹¹⁵In, 1.344 for ⁶⁹Ga and 0.350 for ⁶⁷Zn, from PySCF's table. An atom's spin is that within its own sphere, so the atoms' spins add up to less than one, and H's small sphere holds only about 37% of a neutral H atom's. The spread is the share of the atoms over which the spin lies, by the participation ratio of their spins' sizes. The pattern's standard deviation is that in field of all the ESR lines together, resolved splittings included, from the couplings of all the cell's In, Ga and H, taken as those isotopes, over all directions, at a g of 2 and in a much greater field. It isn't one line's width, and where one nucleus gives most of it, ESR may see separate lines. In, Ga and Zn count as bonded to O within 2.65, 2.35 and 2.5 Å, and to H within 2.45, 2.2 and 2.25, and H to O within 1.3.", "film's_making": "The film is modelled by 8 cubic, periodic and stoichiometric cells of 168 atoms, with no surface and no hydrogen of their own. A learned potential cooled each from a melt, at 10 K/ps from 1,900 to 700 K, in a swollen box that it then released, which left it less dense, with wider voids. r²SCAN relaxed the cells to zero pressure, though a cube keeps a shear stress of about 1 GPa, and aged them: it put a vacancy (neutral, and +2) or a proton at each O, or a hydride beside each metal atom, relaxed, undid that and relaxed again, and kept any form that was over 0.04 eV lower with no O–O or metal–metal bond. A wider search can still find lower ones. A sputtered or ALD film isn't made so, and its structure may differ.", "known_errors": "Such a form is almost never the stable one, and many sites have none. Of about 2,100, 99% lay over the mean of the two neighbouring charges in HSE06, and a neutral H atom by 1.7 to 3.2 eV. In eight small radicals in r²SCAN, each element's largest principal values were on average within 3% of those of PySCF with all electrons. In another, whose spin lies in a p orbital of O, r²SCAN's isotropic part there was 50% too large, and HSE06's 4%. At a Zn with spin in its d shell, the core's term that is left out can exceed the isotropic coupling. In six defects' cells in r²SCAN, four k-points moved the largest isotropic coupling by at most 3%, though in three the gap closed, so a larger cell, which wasn't tried, might not hold the electron so. LAK's and HSE06's values are at r²SCAN's structure, and would differ at their own. No second code has repeated a film.", "lab_check": "Against the largest principal values at ten nuclei, of interstitial Zn in ZnSe, H in CaF₂, muonium in MgO and the radicals ZnH, GaO and InO, HSE06's median miss was 5%, with eight within 30%, which passes our bars of 15% and three quarters. r²SCAN's was 5%, and LAK's 6%. But the only Ga and In among them, in GaO and InO, were 46 and 68% too small in HSE06, 30 and 44% in r²SCAN, and 10 and 12% in LAK. We found no measured coupling of a vacancy, or in a film.", "series": "Hyperfine couplings: single H atoms in oxygen vacancies in amorphous InGaZnO₄ of low density (5.53 g/cm³)", "cell": {"name": "cell 6, site 156", "atoms_with_no_defect": "In24 Ga24 Zn24 O96", "side_Å": 13.27, "film's_density_g/cm³": 5.53}, "charge": "0", "hydrogen_is": "H on metal", "metals_about_the_vacant_site_in_the_perfect_film": "In3Zn", "atoms_within_4_Å_of_the_defect_or_described_below,_by_their_numbers_in_this_cell,_xyz_in_Å": "the vacant site: 0.17 -0.11 -0.94; H 167: 0.00 0.00 0.00; In 23: 1.03 1.06 -2.05; In 19: 0.57 1.22 1.44; In 22: -0.45 -1.75 0.82; O 131: -1.03 1.28 -1.79; Zn 61: 1.43 -1.73 -1.66; In 5: -2.25 0.80 -0.24; O 117: 0.29 -0.61 2.40; O 133: -0.34 -2.59 -1.18; O 101: 1.80 1.86 -0.18; O 107: -2.42 -1.14 0.41; O 142: -1.30 2.23 0.98; O 94: 1.75 -2.33 0.22; O 113: 3.17 0.86 -2.54; Ga 47: -1.82 -2.78 -2.25; Zn 58: -1.39 2.25 -3.35; O 85: 0.55 2.21 -3.87; O 73: 2.04 -2.24 -3.43; Zn 56: 3.72 1.15 -0.60; O 162: -2.88 -1.41 -2.90; Ga 33: 3.22 -1.87 1.23; O 95: -0.49 -1.05 -4.75; In 7: 3.92 2.59 -3.57; In 3: 0.46 -2.92 -4.79", "about_this_form": ["In r²SCAN this form's highest filled level lies over the conduction edge or within 0.3 eV of it, so in a larger cell the band may take its electrons."], "electrons": "one more than O²⁻, OH⁻, H⁻ and H₂ need", "spin's_spread": {"r²SCAN": 0.047, "LAK": 0.045, "HSE06": 0.04}, "atom_with_the_most_spin_in_its_sphere": {"r²SCAN": "In 23", "LAK": "In 23", "HSE06": "In 23"}, "nuclei,_which_are_any_H_and_the_atoms_with_the_most_spin_or_contact_density": [{"nucleus": "¹H of atom 167", "neighbours_(and_how_many_O_each_metal_has)": "In at 1.97 Å (4 O), In at 1.98 Å (5 O), In at 2.40 Å (4 O); nearest O at 2.43 and 2.50 Å", "spin_in_s,_p_and_d": {"r²SCAN": "0.018 0.001 0.000", "LAK": "0.015 0.001 0.000", "HSE06": "0.015 0.001 0.000"}, "isotropic_coupling_MHz": {"r²SCAN": 71.3, "LAK": 60.9, "HSE06": 57.5}, "principal_values_MHz": {"r²SCAN": [68.1, 68.5, 77.3], "LAK": [57.4, 57.9, 67.2], "HSE06": [53.7, 54.2, 64.5]}}, {"nucleus": "¹¹⁵In of atom 23", "neighbours": "O at 2.09, 2.17, 2.20 and 2.21 Å; nearest metal Zn at 2.85 Å", "from_the_defect_Å": 1.83, "in_the_perfect_film": "O at 2.15, 2.15, 2.15, 2.19, 2.22 and 2.45 Å; nearest metal Zn at 2.92 Å", "moved_from_there_Å": 0.57, "spin_in_s,_p_and_d": {"r²SCAN": "0.081 0.072 0.015", "LAK": "0.085 0.081 0.012", "HSE06": "0.099 0.075 0.016"}, "isotropic_coupling_MHz": {"r²SCAN": 2523, "LAK": 2492, "HSE06": 2750}, "principal_values_MHz": {"r²SCAN": [2441, 2446, 2682], "LAK": [2405, 2407, 2665], "HSE06": [2662, 2664, 2924]}}, {"nucleus": "⁶⁷Zn of atom 61", "neighbours": "O at 1.94, 2.00 and 2.03 Å; nearest metal Zn at 2.74 Å", "from_the_defect_Å": 2.17, "in_the_perfect_film": "O at 1.94, 1.98, 2.05 and 2.07 Å; nearest metal Zn at 2.83 Å", "moved_from_there_Å": 0.22, "spin_in_s,_p_and_d": {"r²SCAN": "0.055 0.053 0.013", "LAK": "0.057 0.056 0.012", "HSE06": "0.056 0.053 0.012"}, "isotropic_coupling_MHz": {"r²SCAN": 250, "LAK": 248, "HSE06": 246}, "principal_values_MHz": {"r²SCAN": [237, 242, 269], "LAK": [235, 239, 270], "HSE06": [234, 238, 267]}}, {"nucleus": "¹⁷O of atom 113", "neighbours_(and_how_many_O_each_metal_has)": "Zn at 2.00 Å (4 O), Zn at 2.04 Å (4 O), In at 2.14 Å (5 O), In at 2.20 Å (4 O)", "from_the_defect_Å": 3.53, "in_the_perfect_film": "Zn at 2.02 Å (5 O), Zn at 2.06 Å (4 O), In at 2.17 Å (5 O), In at 2.22 Å (6 O)", "moved_from_there_Å": 0.22, "spin_in_s,_p_and_d": {"r²SCAN": "0.010 0.072 0.000", "LAK": "0.009 0.074 0.000", "HSE06": "0.011 0.072 0.000"}, "isotropic_coupling_MHz": {"r²SCAN": -88, "LAK": -88, "HSE06": -92}, "principal_values_MHz": {"r²SCAN": [-74, -74, -115], "LAK": [-75, -75, -114], "HSE06": [-78, -78, -121]}}, {"nucleus": "¹⁷O of atom 131", "neighbours_(and_how_many_O_each_metal_has)": "Zn at 1.87 Å (4 O), In at 2.03 Å (4 O), In at 2.09 Å (4 O)", "from_the_defect_Å": 2.02, "in_the_perfect_film": "Zn at 1.91 Å (4 O), In at 2.10 Å (5 O), In at 2.19 Å (6 O)", "moved_from_there_Å": 1.08, "spin_in_s,_p_and_d": {"r²SCAN": "0.004 0.052 0.000", "LAK": "0.004 0.053 0.000", "HSE06": "0.004 0.053 0.000"}, "isotropic_coupling_MHz": {"r²SCAN": -33.1, "LAK": -35.7, "HSE06": -32.8}, "principal_values_MHz": {"r²SCAN": [-22.7, -23.0, -53.4], "LAK": [-26.0, -26.1, -55.0], "HSE06": [-22.0, -22.3, -53.9]}}, {"nucleus": "¹¹⁵In of atom 7", "neighbours": "O at 2.09, 2.10, 2.12, 2.14 and 2.18 Å; nearest metal Zn at 2.94 Å", "from_the_defect_Å": 5.31, "in_the_perfect_film": "O at 2.08, 2.10, 2.15, 2.16 and 2.17 Å; nearest metal Zn at 2.96 Å", "moved_from_there_Å": 0.13, "spin_in_s,_p_and_d": {"r²SCAN": "0.005 0.003 0.001", "LAK": "0.005 0.003 0.001", "HSE06": "0.005 0.003 0.001"}, "isotropic_coupling_MHz": {"r²SCAN": 154, "LAK": 126, "HSE06": 131}, "principal_values_MHz": {"r²SCAN": [150, 150, 163], "LAK": [122, 122, 135], "HSE06": [127, 127, 140]}}, {"nucleus": "¹¹⁵In of atom 3", "neighbours": "O at 2.05, 2.09, 2.10, 2.16 and 2.20 Å; nearest metal Ga at 3.00 Å", "from_the_defect_Å": 4.78, "in_the_perfect_film": "O at 2.06, 2.09, 2.10, 2.15 and 2.24 Å; nearest metal Ga at 3.00 Å", "moved_from_there_Å": 0.05, "spin_in_s,_p_and_d": {"r²SCAN": "0.002 0.000 0.000", "LAK": "0.002 0.000 0.000", "HSE06": "0.002 0.000 0.000"}, "isotropic_coupling_MHz": {"r²SCAN": 61.1, "LAK": 42.9, "HSE06": 45.1}, "principal_values_MHz": {"r²SCAN": [60.4, 60.7, 62.1], "LAK": [42.2, 42.5, 43.9], "HSE06": [44.5, 44.7, 46.1]}}], "ESR_pattern's_standard_deviation_mT": {"whole": {"r²SCAN": 259.8, "LAK": 256.5, "HSE06": 282.9}, "without_the_nucleus_that_adds_most": {"r²SCAN": 19.0, "LAK": 15.2, "HSE06": 15.9}}, "run_times": ["r²SCAN single point with spin, and hyperfine couplings, in VASP (168 atoms): 2,163 s on 16 vCPUs (AMD EPYC).", "LAK single point with spin, and hyperfine couplings, in VASP (168 atoms): 3,084 s on 16 vCPUs (AMD EPYC).", "HSE06 single point with spin, and hyperfine couplings, in VASP (168 atoms): 4,269 s on 32 vCPUs (AMD EPYC)."]}